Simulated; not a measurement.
{"material": "KTaO₃/Sr₀.₅Ca₀.₅SnO₃ on Sr₀.₅Ca₀.₅SnO₃(001)", "family": "junctions of perovskite oxides", "design": {"substrate": "Sr0.5Ca0.5SnO3", "face": "001", "first": "KTaO3", "second": "Sr0.5Ca0.5SnO3"}, "junction": "KTaO₃/Sr₀.₅Ca₀.₅SnO₃ on Sr₀.₅Ca₀.₅SnO₃(001)", "structure": "perovskite", "substrate": "Sr₀.₅Ca₀.₅SnO₃", "face": "(001)", "method": {"program": "dft", "version": "0.2.0 for most permittivities and relaxations of superlattices", "settings": "PAW at 520 eV. Each layer is relaxed in r²SCAN as a strained bulk crystal. Its band edges are those of a dielectric-dependent hybrid, which is PBE0 with its share of exact exchange set once to the inverse of the layer's electronic permittivity in r²SCAN. r²SCAN adds the shifts from a finer k-mesh and from spin–orbit coupling. The potentials at the atoms of an r²SCAN superlattice line up the two layers, whose middles are held while the interfaces relax, and the barriers are the mean of its two interfaces'."}, "check_against_measurements": {"summary": "The barrier for holes was compared with five measured junctions (Schafranek et al., 2011; Treske et al., 2015; Baniecki et al., 2017; Kim et al., 2019; Hoffmann et al., 2026), which are too few for a verdict. Two of the five are photoemission values that their authors think 0.3 and 0.4 eV too small, and two more junctions were left out since laboratories disagree. Its mean error was 0.58 eV in a value, more than the measured values' mean size of 0.34 eV, and 0.43 eV in a change between two junctions, which beats predicting no change (0.73 eV) only through one of the five. Two barriers calculated as 1.1 eV were measured as 0.16 and 0.30 eV, and one calculated as −0.54 eV as 0.15 eV. HSE06, which hadn't been chosen beforehand, did better on the same five, with 0.37 eV in a value and 0.16 eV in a change. The barrier for electrons did worse than predicting no change, with a mean error of 1.2 eV on six junctions, whose values were derived from valence offsets and gaps, or from tunnelling fits that their authors call underestimates (Kim et al., 2017 and 2019; Cho et al., 2021). Alloys and the gaps are unchecked.", "properties": {"barrier for holes": {"bar": "missed, with too few cases, an error in a change of 0.43 eV, against a bar of 0.35 and 0.73 for predicting no change, and an error in a value of 0.58 eV, against a bar of 0.17", "least_change_taken_as_resolved": "0.75 eV"}}, "failed": {"barrier for electrons": "an error in a change of 0.83 eV, against a bar of 0.13 and 0.27 for predicting no change"}}, "warnings": "An alloy is one small ordered cell, the interfaces are undoped, and the atoms don't vibrate. Whether a layer could be grown, or would relax its strain, separate or take another structure, is untested. Each bulk layer keeps a centre of inversion, so a ferroelectric is calculated unpolarised. The superlattice's free planes can polarise. In five junctions with a titanate, barring their moves in the plane changed the r²SCAN line-up by up to 0.05 eV. Relaxed in the DFT code's r²SCAN, eleven alloys' lattice constants lay from 0.1% below to 0.8% above the interpolated ones, so an alloy's strains can be out by that much. Two B cations in equal amounts are in rock-salt order, whose gap may be far from a random alloy's. The layers share an AO plane at one interface and a BO₂ plane at the other, and the barriers are the mean of the two. Those planes leave no charge even where the cations' valences differ, so any electron gas is left out.", "definitions": "The barrier for electrons is the second layer's conduction edge less the first's, and that for holes is the first's valence edge less the second's. Of the four methods, the last is the result, and the only one that the check against measurements speaks of. The substrate only sets the lattice in the plane. Strain is positive under tension, against a lattice that in an alloy is interpolated linearly between calculated ones.", "barriers_from_the_first_layer_into_the_second_eV": {"r²SCAN": {"electrons": 0.238, "holes": 0.095}, "HSE06": {"electrons": 0.101, "holes": 0.212}, "dielectric-dependent hybrid": {"electrons": 0.211, "holes": 0.514}, "that hybrid with spin–orbit coupling": {"electrons": 0.36, "holes": 0.514}}, "calculated_alignment": "straddling (type I)", "layers": [{"material": "KTaO₃", "is_an_ordered_model_of_an_alloy": false, "strains_along_the_cell_vectors_in_the_plane_percent": [0.27, 0.27], "principal_strains_in_the_plane_percent": [0.27, 0.27], "strain_along_the_growth_percent": -0.09, "mean_bonds_A": {"Ta–O": 1.998}, "mean_B_O_B_angles_degrees": {"in the plane": 180.0, "across the plane": 180.0}, "electronic_permittivity_r2scan": 4.92, "share_of_exact_exchange": 0.203, "orbitals_of_the_edges_r2scan": {"valence": {"O 2p": 1.0}, "conduction": {"Ta 5d": 1.0}}, "gap_eV": {"r²SCAN": 2.607, "HSE06": 3.558, "dielectric-dependent hybrid": 3.892, "that hybrid with spin–orbit coupling": 3.747}, "structure_before_relaxing_A": {"symbols": ["O", "O", "O", "O", "O", "O", "O", "O", "O", "O", "O", "O", "Ta", "Ta", "Ta", "Ta", "K", "K", "K", "K"], "cell": [[5.658, 0.0, 0.0], [0.0, 5.658, 0.0], [0.0, 0.0, 7.9673]], "positions": [[1.27305, 1.55595, -0.199193], [4.10205, 1.27305, 0.199193], [1.55595, 4.38495, -0.199193], [4.38495, 4.10205, 0.199193], [0.282886, 0.0, 1.991825], [2.546114, 2.829, 1.991825], [1.27305, 1.55595, 4.182843], [4.10205, 1.27305, 3.784457], [1.55595, 4.38495, 4.182843], [4.38495, 4.10205, 3.784457], [-0.282886, 0.0, 5.975475], [3.111886, 2.829, 5.975475], [0.0, 0.0, 0.0], [2.829, 2.829, 0.0], [0.0, 0.0, 3.98365], [2.829, 2.829, 3.98365], [2.829, 0.0, 1.991825], [0.0, 2.829, 1.991825], [2.829, 0.0, 5.975475], [0.0, 2.829, 5.975475]]}, "structure_after_relaxing_A": {"symbols": ["O", "O", "O", "O", "O", "O", "O", "O", "O", "O", "O", "O", "Ta", "Ta", "Ta", "Ta", "K", "K", "K", "K"], "cell": [[5.658, 0.0, 0.0], [0.0, 5.658, 0.0], [0.0, 0.0, 7.972723]], "positions": [[1.414596, 1.414407, 7.972722], [4.243596, 1.414593, 1e-06], [1.414404, 4.243407, 7.972722], [4.243404, 4.243593, 1e-06], [-0.000343, -0.000371, 1.993181], [2.829343, 2.828629, 1.993181], [1.414596, 1.414407, 3.986363], [4.243596, 1.414593, 3.98636], [1.414404, 4.243407, 3.986363], [4.243404, 4.243593, 3.98636], [5.658343, 0.000371, 5.979542], [2.828657, 2.829371, 5.979542], [-0.0, 0.0, 0.0], [2.829, 2.829, 0.0], [-0.0, 0.0, 3.986362], [2.829, 2.829, 3.986362], [2.8287, -0.000368, 1.993181], [0.0003, 2.828632, 1.993181], [2.8293, 0.000368, 5.979542], [-0.0003, 2.829368, 5.979542]]}}, {"material": "Sr₀.₅Ca₀.₅SnO₃", "is_an_ordered_model_of_an_alloy": true, "strains_along_the_cell_vectors_in_the_plane_percent": [0.0, 0.0], "principal_strains_in_the_plane_percent": [0.0, 0.0], "strain_along_the_growth_percent": 0.15, "mean_bonds_A": {"Sn–O": 2.063}, "mean_B_O_B_angles_degrees": {"in the plane": 152.1, "across the plane": 151.8}, "electronic_permittivity_r2scan": 3.96, "share_of_exact_exchange": 0.252, "orbitals_of_the_edges_r2scan": {"valence": {"O 2p": 0.99, "Sr 4p": 0.006}, "conduction": {"O 2s": 0.24, "O 2p": 0.223, "Sn 5s": 0.412, "Sr 5s": 0.06, "Ca 4s": 0.057}}, "gap_eV": {"r²SCAN": 2.94, "HSE06": 3.871, "dielectric-dependent hybrid": 4.618, "that hybrid with spin–orbit coupling": 4.622}, "structure_before_relaxing_A": {"symbols": ["O", "O", "O", "O", "O", "O", "O", "O", "O", "O", "O", "O", "Sn", "Sn", "Sn", "Sn", "Sr", "Ca", "Sr", "Ca"], "cell": [[5.658, 0.0, 0.0], [0.0, 5.658, 0.0], [0.0, 0.0, 8.001]], "positions": [[1.27305, 1.55595, -0.200041], [4.10205, 1.27305, 0.200041], [1.55595, 4.38495, -0.200041], [4.38495, 4.10205, 0.200041], [0.282878, 0.0, 2.00025], [2.546122, 2.829, 2.00025], [1.27305, 1.55595, 4.200541], [4.10205, 1.27305, 3.800459], [1.55595, 4.38495, 4.200541], [4.38495, 4.10205, 3.800459], [-0.282878, 0.0, 6.00075], [3.111878, 2.829, 6.00075], [0.0, 0.0, 0.0], [2.829, 2.829, 0.0], [0.0, 0.0, 4.0005], [2.829, 2.829, 4.0005], [2.829, 0.0, 2.00025], [0.0, 2.829, 2.00025], [2.829, 0.0, 6.00075], [0.0, 2.829, 6.00075]]}, "structure_after_relaxing_A": {"symbols": ["O", "O", "O", "O", "O", "O", "O", "O", "O", "O", "O", "O", "Sn", "Sn", "Sn", "Sn", "Sr", "Ca", "Sr", "Ca"], "cell": [[5.658, 0.0, 0.0], [0.0, 5.658, 0.0], [0.0, 0.0, 8.012763]], "positions": [[1.151074, 1.674109, 7.607085], [4.004111, 1.181373, 0.293505], [1.653889, 4.476627, 7.719258], [4.506926, 3.983891, 0.405678], [0.416208, 0.239797, 2.003191], [2.303076, 2.872284, 2.003191], [1.151074, 1.674109, 4.41206], [4.004111, 1.181373, 3.712877], [1.653889, 4.476627, 4.299887], [4.506926, 3.983891, 3.600704], [5.241792, -0.239797, 6.009572], [3.354924, 2.785716, 6.009572], [0.0, 0.0, 0.0], [2.829, 2.829, 0.0], [0.0, 0.0, 4.006382], [2.829, 2.829, 4.006382], [2.864913, -0.202223, 2.003191], [-0.046225, 2.601161, 2.003191], [2.793087, 0.202223, 6.009572], [0.046225, 3.056839, 6.009572]]}}], "superlattice": {"thicknesses_A": {"KTaO₃": 21.9, "Sr₀.₅Ca₀.₅SnO₃": 26.0}, "atoms_held": [1, 3, 6, 8, 11, 14, 17, 20, 23, 26, 29, 31, 34, 36, 39, 42, 45, 48, 51, 53, 56, 59, 63, 66, 70, 73, 76, 79, 82, 85, 89, 92, 95, 98, 102, 105, 108, 111, 115, 118], "structure_before_relaxing_A": {"symbols": ["O", "O", "O", "O", "O", "O", "O", "O", "O", "O", "O", "O", "O", "O", "O", "O", "O", "O", "O", "O", "O", "O", "O", "O", "O", "O", "O", "O", "O", "O", "O", "O", "O", "Ta", "Ta", "Ta", "Ta", "Ta", "Ta", "Ta", "Ta", "Ta", "Ta", "Ta", "K", "K", "K", "K", "K", "K", "K", "K", "K", "K", "K", "O", "O", "O", "O", "O", "O", "O", "O", "O", "O", "O", "O", "O", "O", "O", "O", "O", "O", "O", "O", "O", "O", "O", "O", "O", "O", "O", "O", "O", "O", "O", "O", "O", "O", "O", "O", "O", "O", "O", "Sn", "Sn", "Sn", "Sn", "Sn", "Sn", "Sn", "Sn", "Sn", "Sn", "Sn", "Sn", "Sn", "Sr", "Sr", "Sr", "Ca", "Ca", "Ca", "Sr", "Sr", "Sr", "Sr", "Ca", "Ca", "Ca"], "cell": [[5.658, 0.0, 0.0], [0.0, 5.658, 0.0], [0.0, 0.0, 47.966468]], "positions": [[1.414596, 1.414407, -1e-06], [1.414596, 1.414407, 7.972722], [1.414596, 1.414407, 15.945445], [4.243596, 1.414593, 7.972724], [4.243596, 1.414593, 15.945447], [1.414404, 4.243407, -1e-06], [1.414404, 4.243407, 7.972722], [1.414404, 4.243407, 15.945445], [4.243404, 4.243593, 7.972724], [4.243404, 4.243593, 15.945447], [5.657657, 5.657629, 1.993181], [5.657657, 5.657629, 9.965904], [5.657657, 5.657629, 17.938627], [2.829343, 2.828629, 1.993181], [2.829343, 2.828629, 9.965904], [2.829343, 2.828629, 17.938627], [1.414596, 1.414407, 3.986363], [1.414596, 1.414407, 11.959086], [1.414596, 1.414407, 19.931809], [4.243596, 1.414593, 3.98636], [4.243596, 1.414593, 11.959083], [4.243596, 1.414593, 19.931806], [1.414404, 4.243407, 3.986363], [1.414404, 4.243407, 11.959086], [1.414404, 4.243407, 19.931809], [4.243404, 4.243593, 3.98636], [4.243404, 4.243593, 11.959083], [4.243404, 4.243593, 19.931806], [0.000343, 0.000371, 5.979542], [0.000343, 0.000371, 13.952265], [2.828657, 2.829371, 5.979542], [2.828657, 2.829371, 13.952265], [2.828657, 2.829371, 21.924988], [0.0, 0.0, -0.0], [0.0, 0.0, 7.972723], [0.0, 0.0, 15.945446], [2.829, 2.829, 7.972723], [2.829, 2.829, 15.945446], [0.0, 0.0, 3.986362], [0.0, 0.0, 11.959085], [0.0, 0.0, 19.931808], [2.829, 2.829, 3.986362], [2.829, 2.829, 11.959085], [2.829, 2.829, 19.931808], [2.8287, 5.657632, 1.993181], [2.8287, 5.657632, 9.965904], [2.8287, 5.657632, 17.938627], [0.0003, 2.828632, 1.993181], [0.0003, 2.828632, 9.965904], [0.0003, 2.828632, 17.938627], [2.8293, 0.000368, 5.979542], [2.8293, 0.000368, 13.952265], [5.6577, 2.829368, 5.979542], [5.6577, 2.829368, 13.952265], [5.6577, 2.829368, 21.924988], [1.151074, 1.674109, 23.522501], [1.151074, 1.674109, 31.535264], [1.151074, 1.674109, 39.548027], [4.004111, 1.181373, 24.221684], [4.004111, 1.181373, 32.234447], [4.004111, 1.181373, 40.24721], [4.004111, 1.181373, 0.293505], [1.653889, 4.476627, 23.634674], [1.653889, 4.476627, 31.647437], [1.653889, 4.476627, 39.6602], [4.506926, 3.983891, 24.333857], [4.506926, 3.983891, 32.34662], [4.506926, 3.983891, 40.359383], [4.506926, 3.983891, 0.405678], [0.416208, 0.239797, 25.93137], [0.416208, 0.239797, 33.944133], [0.416208, 0.239797, 41.956896], [2.303076, 2.872284, 25.93137], [2.303076, 2.872284, 33.944133], [2.303076, 2.872284, 41.956896], [1.151074, 1.674109, 28.340239], [1.151074, 1.674109, 36.353002], [1.151074, 1.674109, 44.365765], [4.004111, 1.181373, 27.641056], [4.004111, 1.181373, 35.653819], [4.004111, 1.181373, 43.666582], [1.653889, 4.476627, 28.228066], [1.653889, 4.476627, 36.240829], [1.653889, 4.476627, 44.253592], [4.506926, 3.983891, 27.528883], [4.506926, 3.983891, 35.541646], [4.506926, 3.983891, 43.554409], [5.241792, 5.418203, 21.924988], [5.241792, 5.418203, 29.937751], [5.241792, 5.418203, 37.950514], [5.241792, 5.418203, 45.963277], [3.354924, 2.785716, 29.937751], [3.354924, 2.785716, 37.950514], [3.354924, 2.785716, 45.963277], [0.0, 0.0, 23.928179], [0.0, 0.0, 31.940942], [0.0, 0.0, 39.953705], [2.829, 2.829, 23.928179], [2.829, 2.829, 31.940942], [2.829, 2.829, 39.953705], [2.829, 2.829, -0.0], [0.0, 0.0, 27.934561], [0.0, 0.0, 35.947324], [0.0, 0.0, 43.960087], [2.829, 2.829, 27.934561], [2.829, 2.829, 35.947324], [2.829, 2.829, 43.960087], [2.864913, 5.455777, 25.93137], [2.864913, 5.455777, 33.944133], [2.864913, 5.455777, 41.956896], [5.611775, 2.601161, 25.93137], [5.611775, 2.601161, 33.944133], [5.611775, 2.601161, 41.956896], [2.793087, 0.202223, 21.924988], [2.793087, 0.202223, 29.937751], [2.793087, 0.202223, 37.950514], [2.793087, 0.202223, 45.963277], [0.046225, 3.056839, 29.937751], [0.046225, 3.056839, 37.950514], [0.046225, 3.056839, 45.963277]]}, "structure_after_relaxing_A": {"symbols": ["O", "O", "O", "O", "O", "O", "O", "O", "O", "O", "O", "O", "O", "O", "O", "O", "O", "O", "O", "O", "O", "O", "O", "O", "O", "O", "O", "O", "O", "O", "O", "O", "O", "Ta", "Ta", "Ta", "Ta", "Ta", "Ta", "Ta", "Ta", "Ta", "Ta", "Ta", "K", "K", "K", "K", "K", "K", "K", "K", "K", "K", "K", "O", "O", "O", "O", "O", "O", "O", "O", "O", "O", "O", "O", "O", "O", "O", "O", "O", "O", "O", "O", "O", "O", "O", "O", "O", "O", "O", "O", "O", "O", "O", "O", "O", "O", "O", "O", "O", "O", "O", "Sn", "Sn", "Sn", "Sn", "Sn", "Sn", "Sn", "Sn", "Sn", "Sn", "Sn", "Sn", "Sn", "Sr", "Sr", "Sr", "Ca", "Ca", "Ca", "Sr", "Sr", "Sr", "Sr", "Ca", "Ca", "Ca"], "cell": [[5.658, 0.0, 0.0], [0.0, 5.658, 0.0], [0.0, 0.0, 47.966468]], "positions": [[1.275704, 1.497284, 47.65199], [1.414596, 1.414407, 7.972722], [1.408668, 1.418801, 15.9264], [4.243596, 1.414593, 7.972724], [4.240436, 1.418941, 15.949443], [1.465636, 4.351293, 47.720188], [1.414404, 4.243407, 7.972722], [1.410234, 4.247292, 15.931129], [4.243404, 4.243593, 7.972724], [4.238632, 4.247354, 15.95398], [5.769074, 5.680323, 1.978667], [5.657657, 5.657629, 9.965904], [5.690755, 5.667696, 17.92893], [2.733697, 2.807403, 2.034605], [2.829343, 2.828629, 9.965904], [2.780028, 2.822546, 17.926742], [1.416479, 1.403122, 4.035425], [1.414596, 1.414407, 11.959086], [1.427418, 1.392643, 20.013895], [4.252516, 1.405333, 3.969175], [4.243596, 1.414593, 11.959083], [4.221803, 1.403485, 19.871123], [1.413033, 4.241848, 4.021456], [1.414404, 4.243407, 11.959086], [1.431075, 4.272157, 19.986205], [4.252038, 4.243016, 3.957279], [4.243404, 4.243593, 11.959083], [4.221856, 4.262371, 19.841614], [-0.012905, -0.005184, 5.983873], [0.000343, 0.000371, 13.952265], [2.844619, 2.829392, 5.985621], [2.828657, 2.829371, 13.952265], [2.983875, 2.835762, 21.855557], [-0.038922, 0.006578, 0.013578], [0.0, 0.0, 7.972723], [0.004845, 0.008295, 15.937052], [2.829, 2.829, 7.972723], [2.828093, 2.836325, 15.937697], [0.012278, -0.001014, 4.002596], [0.0, 0.0, 11.959085], [-0.015978, 0.046337, 19.923527], [2.825933, 2.824752, 3.975688], [2.829, 2.829, 11.959085], [2.840836, 2.888305, 19.923541], [2.835433, 5.64023, 2.015283], [2.8287, 5.657632, 9.965904], [2.822489, 5.677528, 17.904623], [-0.003044, 2.817541, 2.011823], [0.0003, 2.828632, 9.965904], [0.000423, 2.844692, 17.920102], [2.833985, -0.002153, 5.983858], [2.8293, 0.000368, 13.952265], [5.65631, 2.828274, 5.98331], [5.6577, 2.829368, 13.952265], [5.663627, 2.872854, 21.944695], [1.27988, 1.541175, 23.700351], [1.151074, 1.674109, 31.535264], [1.14881, 1.677379, 39.544899], [4.05476, 1.177446, 24.099357], [4.004111, 1.181373, 32.234447], [4.001072, 1.183236, 40.246806], [4.173857, 1.289164, 0.032072], [1.705, 4.479414, 23.733723], [1.653889, 4.476627, 31.647437], [1.653107, 4.479998, 39.668968], [4.485889, 3.994343, 24.30451], [4.506926, 3.983891, 32.34662], [4.503518, 3.988127, 40.366948], [4.373704, 4.172897, 0.094486], [0.375257, 0.212646, 25.962382], [0.416208, 0.239797, 33.944133], [0.403662, 0.253136, 41.952412], [2.347396, 2.853955, 25.961992], [2.303076, 2.872284, 33.944133], [2.305098, 2.858303, 41.952464], [1.15366, 1.674334, 28.340827], [1.151074, 1.674109, 36.353002], [1.117703, 1.694786, 44.368159], [4.000671, 1.16882, 27.666512], [4.004111, 1.181373, 35.653819], [3.977574, 1.15776, 43.715433], [1.663118, 4.47595, 28.236096], [1.653889, 4.476627, 36.240829], [1.667009, 4.50165, 44.207996], [4.5276, 3.964568, 27.546743], [4.506926, 3.983891, 35.541646], [4.508956, 3.971513, 43.587994], [5.455916, 5.607544, 21.860403], [5.240528, 5.412484, 29.948176], [5.241792, 5.418203, 37.950514], [5.352663, 5.480775, 45.972537], [3.361799, 2.784565, 29.949879], [3.354924, 2.785716, 37.950514], [3.266646, 2.840748, 45.946843], [0.039121, -0.04135, 23.952738], [0.0, 0.0, 31.940942], [-0.00312, 0.004727, 39.949545], [2.825472, 2.806367, 23.960155], [2.829, 2.829, 31.940942], [2.828544, 2.829795, 39.94913], [2.828716, 2.841885, -0.002331], [-0.000448, -0.007172, 27.95354], [0.0, 0.0, 35.947324], [0.003667, -1.9e-05, 43.949531], [2.844227, 2.831519, 27.953328], [2.829, 2.829, 35.947324], [2.803396, 2.818579, 43.953735], [2.864376, 5.490716, 25.913464], [2.864913, 5.455777, 33.944133], [2.863104, 5.454814, 41.959564], [5.651091, 2.595957, 25.940543], [5.611775, 2.601161, 33.944133], [5.610224, 2.61195, 41.961628], [2.816844, 0.109365, 21.951553], [2.79436, 0.204, 29.939793], [2.793087, 0.202223, 37.950514], [2.814721, 0.118017, 45.987034], [0.051227, 3.054443, 29.933786], [0.046225, 3.056839, 37.950514], [-0.018301, 3.010841, 46.003501]]}}, "run_times": ["r²SCAN relaxation of a strained layer in the DFT code, 4 runs (20 atoms): 30 to 52 s each on 16 vCPUs (AMD EPYC, Intel Xeon).", "r²SCAN bands and permittivity of a strained layer in the DFT code, 2 runs (20 atoms): 115 to 144 s each on 16 vCPUs (AMD EPYC, Intel Xeon).", "r²SCAN, HSE06, dielectric-dependent hybrid and spin–orbit levels of a strained layer in the DFT code, 2 runs (20 atoms): 134 to 149 s each on 16 vCPUs (AMD EPYC, Intel Xeon).", "r²SCAN relaxation of the superlattice (120 atoms): 456 s on 16 vCPUs (Intel Xeon)."]}